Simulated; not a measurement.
{"material": "amorphous Ta₇₅La₁₉Zn₆ oxide", "nominal_atomic_percent": {"La": 5.9, "O": 68.94, "Ta": 23.29, "Zn": 1.86}, "how_its_cells_were_made": "The learned potential PET-MAD-S 1.6 cooled 6 melts of about 103 atoms (starting temperature 4200 to 4500 K) at 92 to 98 K/ps, with its pressure corrected to DFT's, to 45% of their starting temperature, and then to 300 K in a few ps. VASP, in r²SCAN+rVV10 without spin, then relaxed each glass's atoms and volume at 0 K. Springs kept the hot anions from pairing. So fast a quench leaves more disorder than a real glass has, and the composition may really crystallise or unmix.", "cell": "Number 5 of 5. One cell's values scatter about the glass's.", "atoms_in_the_cell": {"La": 6, "O": 71, "Ta": 24, "Zn": 2}, "structure": {"method": "A learned potential's quench, last relaxed in r²SCAN+rVV10 by our DFT code.", "cubic_cell_side_angstrom": 11.346, "positions_angstrom": {"La": [[10.95, 5.47, 3.46], [2.33, 7.7, 9.02], [9.41, 3.12, 0.73], [3.31, 6.81, 1.28], [7.92, 0.12, 10.14], [10.32, 7.66, 11.25]], "O": [[5.94, 8.7, 11.0], [10.26, 10.16, 3.02], [7.85, 9.28, 9.03], [6.01, 4.27, 3.76], [5.22, 2.85, 0.86], [1.16, 10.02, 4.48], [3.95, 2.45, 9.81], [6.32, 5.26, 6.83], [2.58, 4.22, 7.49], [5.81, 0.4, 6.49], [6.43, 9.08, 7.06], [1.58, 9.61, 7.55], [1.77, 5.24, 2.65], [5.02, 9.99, 4.82], [6.56, 7.3, 1.97], [8.32, 0.63, 3.64], [5.7, 4.35, 9.21], [1.18, 6.95, 6.83], [0.71, 5.56, 8.89], [8.95, 2.36, 9.82], [11.31, 9.02, 9.59], [1.29, 2.95, 10.1], [7.12, 9.89, 3.16], [3.0, 8.74, 5.48], [5.48, 0.76, 3.13], [9.46, 10.88, 8.18], [4.29, 4.49, 5.58], [7.64, 3.01, 7.18], [4.46, 9.45, 1.8], [11.16, 3.42, 7.49], [8.8, 4.81, 8.34], [11.0, 4.81, 0.22], [4.23, 8.87, 8.16], [3.05, 0.6, 5.29], [0.17, 7.68, 4.45], [3.25, 0.69, 8.17], [10.44, 5.23, 5.92], [7.55, 4.23, 11.0], [9.68, 2.16, 5.63], [4.03, 6.15, 3.39], [8.7, 5.44, 1.8], [5.7, 10.91, 9.14], [10.14, 3.15, 3.03], [8.75, 7.61, 6.95], [2.87, 4.44, 0.31], [2.24, 8.6, 2.5], [6.7, 2.03, 4.81], [6.53, 1.85, 9.23], [8.23, 6.86, 10.73], [0.67, 0.56, 8.99], [5.86, 7.34, 5.12], [10.92, 7.43, 2.07], [3.53, 5.43, 9.48], [6.14, 7.01, 8.84], [3.76, 3.09, 3.18], [4.0, 6.67, 7.04], [0.66, 9.8, 1.05], [7.55, 2.75, 2.33], [3.05, 8.81, 11.06], [8.67, 9.16, 1.0], [9.32, 0.68, 0.86], [10.64, 9.4, 6.6], [5.06, 2.9, 7.16], [8.0, 10.43, 5.61], [5.36, 5.54, 0.45], [6.89, 10.98, 0.88], [2.78, 11.25, 2.55], [2.56, 0.29, 11.14], [1.46, 6.71, 11.1], [8.21, 4.15, 5.02], [1.52, 4.68, 5.14]], "Ta": [[4.83, 8.33, 6.2], [1.21, 4.84, 10.59], [8.48, 9.39, 7.13], [4.37, 4.95, 7.7], [9.45, 3.76, 6.68], [6.19, 3.75, 5.72], [0.9, 4.92, 6.99], [5.92, 8.82, 9.1], [3.13, 10.55, 4.29], [3.07, 4.65, 3.96], [0.36, 8.94, 2.87], [2.55, 10.09, 1.0], [8.7, 2.5, 4.01], [5.62, 2.58, 2.67], [11.3, 10.33, 8.31], [6.25, 9.26, 1.47], [8.73, 10.73, 2.07], [5.11, 1.07, 8.07], [1.0, 8.62, 5.92], [4.54, 4.06, 10.82], [7.59, 3.47, 9.17], [2.29, 1.39, 9.68], [6.57, 11.29, 4.68], [7.35, 5.95, 0.66]], "Zn": [[5.98, 6.27, 3.58], [7.65, 6.36, 7.85]]}}, "density": {"method": "The volume that VASP's r²SCAN+rVV10 gave after the learned potential's quench.", "known_error": "It was 4% from the measured density (root mean square) in 45 oxide glasses and dense films.", "g_per_cm3": 7.32}, "thermal_conductivity": {"method": "Calculated by the harmonic theory of Allen and Feldman, in r²SCAN+rVV10 without spin, by our plane-wave PAW DFT code. That relaxed the cell's atoms again at its volume, to 0.003 eV/Å, and found its force constants by perturbation theory, at 500 eV and Γ. They were interpolated to 4×4×4 wavevectors, with the long-ranged forces of the Born charges. A mode's diffusivity sums its couplings to the others by the heat flux, and we gave that sum's delta function a Gaussian's standard deviation of 1 meV, which is four spacings of the lower half of the modes. The modes have Bose–Einstein statistics, and the structure is frozen at every temperature. Anharmonicity, the long free paths of sound waves, any electrons' heat and a film's interfaces are left out.", "known_error": "It usually reads low, and it failed its check on films. For about 55 bulk oxide glasses at room temperature, it gave a median 0.8 of the measured value, and 0.65 to 1.1 for eight in ten. About a quarter of those were measured as diffusivities, which we multiplied by our own heat capacities. For 19 oxide and nitride films the median was 0.8 too, but that range was 0.5 to 1.6, and it predicted the changes between one laboratory's films no better than assuming none. In–Zn and In–Ga–Zn oxides read 0.45 to 0.75, and no oxide of Hf or Zr could be checked. Other temperatures are nearly unchecked, and the cold values can be much lower still, as Si₃N₄'s was at 100 K.", "at_300_k_w_per_m_k": 0.618, "along_x_y_and_z_at_300_k_w_per_m_k": [0.597, 0.591, 0.666], "by_temperature_w_per_m_k": {"100 K": 0.321, "150 K": 0.429, "200 K": 0.511, "250 K": 0.572, "300 K": 0.618, "400 K": 0.677, "500 K": 0.711, "600 K": 0.732}}, "dielectric_response": {"method": "Perturbation theory in r²SCAN+rVV10 by our DFT code, on a shifted 2×2×2 mesh, with the ions' part from the harmonic modes at Γ. One soft mode can dominate that part in a cell.", "known_error": "These weren't themselves checked against measurements. In 356 oxide cells both constants were a median 2% above those of a method in VASP, whose static constant erred by about 25% against measured oxides. That one was 1.6 to 1.8 times too high for five of nine films with much La or Zr, and only 0.4 to 0.6 of the four highest measured constants, those of Nb₂O₅, SrTa₂O₆, LaLuO₃ and a bismuth borate.", "electronic_dielectric_constant": 4.16, "static_dielectric_constant": 17.8, "mean_born_charges_e": {"La": 4.33, "O": -2.41, "Ta": 5.87, "Zn": 2.26}}, "notes_on_the_results": {"remarks": ["One melt gave no relaxation. The relaxation stalled."]}, "run_times": ["r²SCAN+rVV10 relaxation, perturbation theory with a field and Allen–Feldman sums in our DFT code (103 atoms): 743 s on 16 vCPUs (AMD EPYC)."]}